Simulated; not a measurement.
{"formula": "TiZnSb", "space_group": "P4/nmm", "property": "orbital make-up of the electronic states", "method": {"name": "r²SCAN, with Löwdin's projections of the states", "program": "our DFT code", "known_error": "In our tests on 61 crystals, our DFT code and VASP agreed within 0.05 eV on a centre and 1 point on a share nine times in ten, but another choice of orbitals often changes a share by 10 to 60% of itself, and typically moves a centre by 0.1 eV, or by 0.3 for an early metal's d and 0.7 for a metal's p."}, "notes": ["Our DFT code projects the states on free atoms' orbitals, made orthogonal by Löwdin's method, and our own script averages over energy, so counts and shares are approximate.", "A shell's centre is the mean energy of the middle 80% of its filled states, over all its element's atoms, and its marks are the means around their 10% and 90% points. Its count includes its share of the bonds, so a formally empty shell has one too.", "In our tests against measurement (in arXiv:1505.05245 and arXiv:2007.11150), r²SCAN put the d states of Zn and Cd 1.6 to 3.2 eV too high.", "Energies are from the Fermi level, and states are counted down to −17 eV. A shell may have gaps between its marks, so its centre is a mean and needn't be a level. Weight in a distant band can pull a mark far out, and the centre too.", "Densities of states are of both spins, and are converged to about 5%, except beside narrow peaks and in dips. Those at the Fermi level are averaged over about 0.1 eV, so beside a steep edge they take in its tail.", "The rest of the states lies in shells that aren't named, such as most elements' outer s, or in no orbital, as between the atoms. Most metals' empty p shells aren't projected on, so their neighbours' counts and shares take in part of that weight.", "These states are calculated without spin–orbit coupling, which would split Sb 5p."], "caution": "The crystal's structure or ground state is in some doubt; see the notes after the results.", "structure": {"origin_choice": 2, "cell": {"a": 4.165, "c": 6.6}, "sites": [["Ti", "2a", 0.75, 0.25, 0], ["Zn", "2c", 0.25, 0.25, 0.2889], ["Sb", "2c", 0.25, 0.25, 0.7012]], "relaxed_in": "r²SCAN", "starting_structure": "a guess, made by putting other elements into another crystal's structure, and relaxing or resizing it with learned potentials"}, "values": {"filled_shells": {"Ti 3d": {"electrons_per_atom": 3.1, "centre_eV": -1.49, "lower_mark_eV": -4.7, "upper_mark_eV": -0.3}, "Zn 3d": {"electrons_per_atom": 10.0, "centre_eV": -7.52, "lower_mark_eV": -7.6, "upper_mark_eV": -7.3}, "Sb 5s": {"electrons_per_atom": 1.7, "centre_eV": -9.71, "lower_mark_eV": -11.0, "upper_mark_eV": -4.7}, "Sb 5p": {"electrons_per_atom": 4.1, "centre_eV": -3.23, "lower_mark_eV": -6.2, "upper_mark_eV": -1.2}}, "states_at_the_fermi_level_per_eV_per_atom": 0.4, "mean_states_per_eV_per_atom_in_ranges_from_the_fermi_level": {"−1.5 to 0 eV": 0.6, "−0.3 to 0 eV": 0.51, "0 to 0.3 eV": 0.37, "0 to 1.5 eV": 0.46}, "shares_at_the_fermi_level_percent": {"Ti 3d": 82, "Sb 5p": 7, "Zn 3d": 1, "Sb 5s": 1, "the rest": 10}, "states_at_the_fermi_level_per_eV_per_atom_of_its_element": {"Ti 3d": 0.98, "Zn 3d": 0.007, "Sb 5s": 0.006, "Sb 5p": 0.086}}, "ground_state": {"method": "r²SCAN", "program": "our DFT code", "energy_above_hull_meV_per_atom": 0, "magnetic_order": "ferromagnetic", "kind_of_order_is_decided_in_this_method": false}, "notes_on_the_results": {"notes": ["Within 1.5 eV of the Fermi level the density of states, per eV and atom and averaged over about 0.1 eV, is highest (1.28) at the upper end of that range. Within 1.5 eV of the Fermi level it is lowest (0.20) at +0.55 eV.", "The remaining notes are on the crystal's structure and ground state.", "The magnetic order is undecided, since the lowest states are too close to rank with confidence. DFT often gives a metal weak moments that the real one lacks, so this one's may not be real."]}, "run_times": {"this_property": ["Our DFT code, r²SCAN single point with density of states (6 atoms, 486 k-points, 2,560-point k-mesh for the density of states, spin-polarised): 19 s on 16 vCPUs (AMD EPYC)."]}}